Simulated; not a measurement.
{"formula": "ThCo2P2", "space_group": "P4/nmm", "property": "magnetic moments under pressure", "method": {"name": "r²SCAN, from cells of slightly less and more volume with the shape and atoms relaxed, at 0 K", "program": "dft", "known_error": "In our tests of r²SCAN on three strongly magnetic metals, the net moment's fall with pressure was within 12% of the measured one in two of them, but three times too small in YFe₂, and in 29 crystals whose d ln m/d ln V was 1 or more, another meta-GGA found no magnetic order in half, and typically differed by a factor of two in the rest."}, "notes": ["The values leave out spin–orbit coupling.", "The remaining notes are on the crystal's structure and ground state.", "r²SCAN can give a metal moments that are too large, or that the real one lacks, and can choose the wrong order."], "caution": "The crystal's structure or ground state is in some doubt; see the notes after the results.", "structure": {"origin_choice": 2, "cell": {"a": 4.028, "c": 9.042}, "sites": [["Th", "2c", 0.25, 0.25, 0.2494], ["Co", "2a", 0.75, 0.25, 0], ["Co", "2c", 0.25, 0.25, 0.6084], ["P", "2b", 0.75, 0.25, 0.5], ["P", "2c", 0.25, 0.25, 0.8702]], "relaxed_in": "r²SCAN", "starting_structure": "a calculated one from the Materials Project"}, "values": {"log_moment_slope_with_log_volume": 1.79, "hydrostatic_bulk_modulus_GPa": 180}, "ground_state": {"method": "r²SCAN", "program": "dft", "energy_above_hull_meV_per_atom": 0, "magnetic_order": "antiferromagnetic", "kind_of_order_is_decided_in_this_method": false}, "notes_on_the_results": {"notes": ["With 2% less and more volume (steps of 0.02 in ln V), and the shape and atoms relaxed, in the same magnetic order, the pressure changes by +3.77 and −3.43 GPa, which is a bulk modulus of 180 GPa. Each 1% of volume changes a by 0.35% and c by 0.30%.", "The integral of the spin density's size, which is 0.25 μB per atom, changes by −3.52% when squeezed and by +3.65% when stretched, so d ln m/d ln V is 1.79.", "The remaining notes are on the crystal's structure and ground state.", "Learned potentials relaxed some other structures of this formula and put them higher, and DFT didn't calculate them, so one may still be lower.", "The magnetic order is undecided, since the lowest states are too close to rank with confidence."]}, "run_times": {"this_property": ["r²SCAN relaxation in a fixed cell, 5 runs (20 atoms, 288 k-points, spin-polarised): from 18 s (1 step) to 51 s (5 steps) on 16 vCPUs (AMD EPYC), summing to 2.7 min."]}}